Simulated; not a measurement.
{"formula": "Na3In3SnS8", "space_group": "R-3m", "property": "orbital make-up of the electronic states", "method": {"name": "r²SCAN, with Löwdin's projections of the states", "program": "our DFT code", "known_error": "In our tests on 61 crystals, our DFT code and VASP agreed within 0.05 eV on a centre and 1 point on a share nine times in ten, but another choice of orbitals often changes a share by 10 to 60% of itself, and typically moves a centre by 0.1 eV, or by 0.3 for an early metal's d and 0.7 for a metal's p."}, "notes": ["Our DFT code projects the states on free atoms' orbitals, made orthogonal by Löwdin's method, and our own script averages over energy, so counts and shares are approximate.", "A shell's centre is the mean energy of the middle 80% of its filled states, over all its element's atoms, and its marks are the means around their 10% and 90% points. Its count includes its share of the bonds, so a formally empty shell has one too.", "Energies are from the valence-band top, and states are counted down to −17 eV. A shell may have gaps between its marks, so its centre is a mean and needn't be a level. Weight in a distant band can pull a mark far out, and the centre too.", "The shares of the highest filled and the lowest empty state are means over any states that are degenerate with them. Those within 0.3 eV can differ, since a flatter band nearby can outweigh that state.", "The rest of the states lies in shells that aren't named, such as most elements' outer s, or in no orbital, as between the atoms. Most metals' empty p shells aren't projected on, so their neighbours' counts and shares take in part of that weight.", "These states are calculated without spin–orbit coupling, which would split In 5p and Sn 5p.", "The remaining notes are on the crystal's structure and ground state.", "The gap in r²SCAN is typically 20 to 30% too narrow, by our tests."], "values": {"filled_shells": {"In 5s": {"electrons_per_atom": 0.9, "centre_eV": -5.52, "lower_mark_eV": -12.3, "upper_mark_eV": -3.8}, "In 5p": {"electrons_per_atom": 1.5, "centre_eV": null, "lower_mark_eV": null, "upper_mark_eV": -1.4}, "Sn 5s": {"electrons_per_atom": 1.1, "centre_eV": -7.16, "lower_mark_eV": -13.0, "upper_mark_eV": -5.7}, "Sn 5p": {"electrons_per_atom": 2.0, "centre_eV": null, "lower_mark_eV": null, "upper_mark_eV": -1.8}, "S 3p": {"electrons_per_atom": 4.8, "centre_eV": -1.68, "lower_mark_eV": -4.3, "upper_mark_eV": -0.3}}, "shares_within_0.3_eV_of_the_valence_band_top_percent": {"S 3p": 97, "In 5p": 1, "the rest": 2}, "shares_within_0.3_eV_of_the_conduction_band_bottom_percent": {"S 3p": 51, "Sn 5s": 35, "In 5s": 3, "the rest": 10}, "shares_of_the_highest_filled_state_percent": {"S 3p": 98, "the rest": 2}, "shares_of_the_lowest_empty_state_percent": {"S 3p": 51, "Sn 5s": 36, "In 5s": 1, "the rest": 11}}, "structure": {"cell": {"a": 7.568, "c": 20.202}, "sites": [["Na", "9d", 0.5, 0, 0.5], ["In", "9e", 0.5, 0, 0], ["Sn", "3a", 0, 0, 0], ["S", "6c", 0, 0, 0.261], ["S", "18h", 0.1627, 0.8373, 0.0719]], "relaxed_in": "r²SCAN", "starting_structure": "a calculated one from the Alexandria database"}, "ground_state": {"method": "r²SCAN", "program": "our DFT code", "energy_above_hull_meV_per_atom": 0, "magnetic_order": "none"}, "notes_on_the_results": {"notes": ["Part of In 5p lies far down, among the s bands, which pull its lower mark down to −12.3 eV, and can pull its centre too, which comes out at −5.70 eV, so neither is given as a value.", "Part of Sn 5p lies far down, among the s bands, which pull its lower mark down to −12.1 eV, and can pull its centre too, which comes out at −5.22 eV, so neither is given as a value."]}, "run_times": {"this_property": ["Our DFT code, r²SCAN single point with density of states (15 atoms, 4×4×4 k-mesh, 9×9×9 k-mesh for the density of states): 19 s on 16 vCPUs (Intel Xeon)."]}}